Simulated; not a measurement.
{"formula": "PbTaSe2", "space_group": "P-6m2", "property": "relaxed structure and ground state", "method": {"name": "HSEsol", "program": "dft", "in_general": "The crystal is relaxed with density functional theory in a plane-wave PAW code, using HSEsol, a hybrid of PBEsol with a quarter of exact exchange at short range, with spin. DFT starts from a learned potential's guess (PET-MAD or PET-OMat) where that lies near the starting structure, and from the starting structure too where the guess goes far. A few collinear magnetic orders are tried wherever a moment survives, and the relaxation keeps the starting symmetry unless such an order lowers it. All this is at 0 K, for perfectly ordered crystals, without zero-point energy, spin–orbit coupling, a Hubbard U or long-range dispersion forces. Here r²SCAN relaxes each crystal first and searches its magnetic orders. HSEsol then relaxes it again on a coarser k-mesh, and its energy is corrected to the usual mesh by the change that r²SCAN shows between the two. In HSE06, where we tested it, that leaves an error of about 2 meV per atom in an insulator, and up to 20 in a metal. Where both functionals give a crystal no moments and a gap of over 0.15 eV, and r²SCAN shows that the coarser mesh displaces its structure, that is corrected in the same way.", "caveats": ["HSEsol keeps HSE06's screening length, which HSE06's authors chose partly by its agreement with 13 solids' measured band gaps."]}, "notes": ["HSEsol began from r²SCAN's result, and ran on a coarser k-mesh. Its energy is corrected to the usual mesh by the change that r²SCAN shows between the two, which in a metal leaves it uncertain by 5 to 20 meV per atom."], "structure": {"cell": {"a": 3.413, "c": 9.32}, "sites": [["Pb", "1a", 0, 0, 0], ["Ta", "1d", "1/3", "2/3", 0.5], ["Se", "2g", 0, 0, 0.3234]], "relaxed_in": "HSEsol", "starting_structure": "a measured one from the Crystallography Open Database", "before_relaxation": {"space_group": "P-6m2", "cell": {"a": 3.44, "c": 9.35}, "sites": [["Pb", "1a", 0, 0, 0], ["Ta", "1d", "1/3", "2/3", 0.5], ["Se", "2g", 0, 0, 0.31]]}}, "values": {"volume_Å3_per_atom": 23.51, "density_g_per_cm3": 9.64, "formation_energy_eV_per_atom": -0.8, "band_gap_eV": 0.0, "magnetic_order": "ferromagnetic", "net_spin_moment_μB_per_formula_unit": 0.19, "largest_atomic_spin_moment_μB": 0.09}, "measured": ["Measured at an unlisted temperature: a = 3.440 Å and c = 9.350 Å (Physica B and C (Netherland) 99, 121, 1980; COD 1537921). The relaxed volume is 1.9% smaller. In the measured cell, the relaxed fractional coordinates put every atom within 0.13 Å of its measured place. One Pb atom's 2 nearest Se in the measured crystal lie at a mean of 2.90 Å, and in the relaxed one the same atoms lie at a mean of 3.01 Å. One Ta atom's 6 nearest Se in the measured crystal lie at a mean of 2.66 Å, and in the relaxed one the same atoms lie at a mean of 2.57 Å. Either the calculation or the measurement may be at fault, since published coordinates are often much less sure than the cell."], "notes_on_the_results": {"notes": ["Relaxed PbTaSe₂: space group P-6m2, 4 atoms in the primitive cell, 23.51 Å³ per atom, 9.64 g/cm³", "Neighbours: Pb has 2 Se at 3.01 Å (180° apart) and 6 Pb at 3.41 Å. Ta has 6 Se at 2.57 Å and 6 Ta at 3.41 Å [TaSe₆ trigonal prism]. Se has 3 Ta at 2.57 Å and 1 Pb at 3.01 Å.", "DFT ends in this structure both from the starting structure and from a learned potential's guess. Those two relaxations were in r²SCAN, from whose result HSEsol went on.", "Formation energy: −0.800 eV per atom, from fcc Pb (space group Fm-3m), bcc Ta (space group Im-3m) and trigonal Se (space group P3_121).", "Magnetism: ferromagnetic, with a net moment of 0.19 μB per formula unit (μ₀M = 0.024 T). The moments within atomic spheres, whose radii are about 0.4 of each atom's shortest bond and so grow with it, are Ta 0.09 μB. r²SCAN gives smaller moments or none. These came from a start with parallel high spins in HSEsol. Opposed spins of that size weren't tried, so they may lie lower.", "r²SCAN had relaxed the crystal to 24.51 Å³ per atom.", "Band gap (HSEsol): none, so it is a metal."]}, "run_times": {"this_calculation": ["r²SCAN single point, 10 runs (4 atoms): from 7 s (400 k-points, light settings) to 33 s (2,527 k-points, spin-polarised) on 4 vCPUs (AMD EPYC), summing to 2.4 min.", "r²SCAN relaxation, 2 runs (4 atoms, 5 steps): 8 s (192 k-points) and 15 s (484 k-points) on 4 vCPUs (AMD EPYC).", "r²SCAN relaxation (4 atoms, 2,527 k-points, 5 steps): 16 s on 16 vCPUs (AMD EPYC).", "HSEsol single point, 4 runs (4 atoms, 324 k-points): from 24 s to 3.4 min (spin-polarised) on 16 vCPUs, summing to 7.2 min.", "PBEsol+U single point, 2 runs (4 atoms, 50 k-points, spin-polarised): 5 s each on 4 vCPUs (AMD EPYC).", "PBEsol+U search for the lowest filling of the orbitals (4 atoms, 50 k-points, spin-polarised, light settings): 38 s on 4 vCPUs (AMD EPYC).", "HSEsol relaxation, 2 runs (4 atoms, 324 k-points, 6 steps): 6.0 min and 8.8 min (spin-polarised) on 16 vCPUs (Intel Xeon).", "Together these used 6.2 vCPU-hours."]}}